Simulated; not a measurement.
{"series": "Loss of X from GeX4 as a radical, in the gas", "what_changes": "the ligand X", "about": "These values are gathered from the members' own records, and the series may have further members that aren't given here. A pair of members is compared in the methods that have both. The methods disagree on it if two put it in opposite orders, each by more than any stated margin, and it's otherwise too close to tell if one is within that margin. Signs are counted likewise. A percentage is null where the mean size is within the margin. Agreement between methods doesn't show that they're right.", "quantities": [{"quantity": "the reaction's enthalpy at 298 K, in kJ/mol", "methods_and_checks": ["Single points, in Gaussian bases, on PBE0-D3(BJ) structures, with shared vibrational and spin–orbit terms. CCSD(T) is in a triple-zeta basis, with MP2's correction to quadruple zeta. A member may never have been made. The check that follows covers only the members that are marked as within it. On 36 measured main-group bond enthalpies (nearly all to H, halogens or alkyls, and none of them to Ga or In), ωB97M-V is off by a mean of 10 kJ/mol (3.1%), and passes the marks that were set beforehand."], "members": [{"member": "GeH4 (X = H)", "note": "It's within the check.", "ωB97M-V": 350.8, "PBE0-D3(BJ)": 341.4, "r²SCAN-D4": 343.3, "ωB97M(2)": 356.0, "CCSD(T)": 356.4}, {"member": "GeMe4 (X = Me)", "note": "It's within the check.", "ωB97M-V": 337.6, "PBE0-D3(BJ)": 328.8, "r²SCAN-D4": 312.0, "ωB97M(2)": 344.4, "CCSD(T)": 340.0}, {"member": "GeEt4 (X = Et)", "note": "It's within the check.", "ωB97M-V": 319.7, "PBE0-D3(BJ)": 307.9, "r²SCAN-D4": 289.8, "ωB97M(2)": 327.3, "CCSD(T)": 325.2}, {"member": "Ge(nPr)4 (X = nPr, propyl)", "note": "It's within the check.", "ωB97M-V": 323.8, "PBE0-D3(BJ)": 311.8, "r²SCAN-D4": 293.8, "ωB97M(2)": 331.9, "CCSD(T)": 329.6}, {"member": "Ge(iPr)4 (X = iPr, isopropyl)", "note": "It's within the check.", "ωB97M-V": 299.5, "PBE0-D3(BJ)": 283.1, "r²SCAN-D4": 263.4, "ωB97M(2)": 306.4, "CCSD(T)": 306.0}, {"member": "Ge(iBu)4 (X = iBu, isobutyl)", "note": "It's within the check.", "ωB97M-V": 327.8, "PBE0-D3(BJ)": 311.7, "r²SCAN-D4": 293.5, "ωB97M(2)": 332.7}, {"member": "Ge(tBu)4 (X = tBu, tert-butyl)", "note": "It's within the check.", "ωB97M-V": 263.5, "PBE0-D3(BJ)": 240.1, "r²SCAN-D4": 219.7, "ωB97M(2)": 269.8}, {"member": "Ge(CF3)4 (X = CF3, trifluoromethyl)", "note": "It's within the check.", "ωB97M-V": 306.5, "PBE0-D3(BJ)": 286.4, "r²SCAN-D4": 278.7, "ωB97M(2)": 310.8, "CCSD(T)": 310.0}, {"member": "Ge(vinyl)4 (X = vinyl, vinyl)", "ωB97M-V": 358.1, "PBE0-D3(BJ)": 339.9, "r²SCAN-D4": 316.7, "ωB97M(2)": 366.2, "CCSD(T)": 360.3}, {"member": "GePh4 (X = Ph)", "ωB97M-V": 378.8, "PBE0-D3(BJ)": 363.3, "r²SCAN-D4": 340.1, "ωB97M(2)": 387.3}, {"member": "Ge(SiH3)4 (X = SiH3, silyl)", "note": "It's within the check.", "ωB97M-V": 290.3, "PBE0-D3(BJ)": 285.0, "r²SCAN-D4": 271.3, "ωB97M(2)": 295.9, "CCSD(T)": 291.2}, {"member": "Ge(SiMe3)4 (X = SiMe3, trimethylsilyl)", "note": "It's within the check.", "ωB97M-V": 316.4, "PBE0-D3(BJ)": 304.6, "r²SCAN-D4": 287.2, "ωB97M(2)": 317.8}, {"member": "GeF4 (X = F)", "note": "It's within the check.", "ωB97M-V": 507.8, "PBE0-D3(BJ)": 498.4, "r²SCAN-D4": 505.4, "ωB97M(2)": 516.2, "CCSD(T)": 526.0}, {"member": "GeCl4 (X = Cl)", "note": "It's within the check.", "ωB97M-V": 367.5, "PBE0-D3(BJ)": 362.4, "r²SCAN-D4": 359.3, "ωB97M(2)": 374.8, "CCSD(T)": 371.3}, {"member": "GeBr4 (X = Br)", "note": "It's within the check.", "ωB97M-V": 285.8, "PBE0-D3(BJ)": 291.0, "r²SCAN-D4": 287.0, "ωB97M(2)": 303.5, "CCSD(T)": 302.7}, {"member": "GeI4 (X = I)", "note": "It's within the check.", "ωB97M-V": 206.1, "PBE0-D3(BJ)": 214.4, "r²SCAN-D4": 202.6, "ωB97M(2)": 226.5, "CCSD(T)": 223.7}, {"member": "Ge(NCO)4 (X = NCO, isocyanato)", "ωB97M-V": 397.0, "PBE0-D3(BJ)": 390.0, "r²SCAN-D4": 374.6, "ωB97M(2)": 410.7, "CCSD(T)": 409.5}, {"member": "Ge(NH2)4 (X = NH2, amido)", "ωB97M-V": 367.3, "PBE0-D3(BJ)": 353.7, "r²SCAN-D4": 338.4, "ωB97M(2)": 377.4, "CCSD(T)": 375.2}, {"member": "Ge(NHMe)4 (X = NHMe, methylamido)", "ωB97M-V": 333.4, "PBE0-D3(BJ)": 315.5, "r²SCAN-D4": 295.0, "ωB97M(2)": 343.3, "CCSD(T)": 344.0}, {"member": "Ge(NHtBu)4 (X = NHtBu, tert-butylamido)", "ωB97M-V": 321.0, "PBE0-D3(BJ)": 299.8, "r²SCAN-D4": 276.5, "ωB97M(2)": 324.8}, {"member": "Ge(NMe2)4 (X = NMe2, dimethylamido)", "ωB97M-V": 305.3, "PBE0-D3(BJ)": 283.3, "r²SCAN-D4": 257.6, "ωB97M(2)": 313.8, "CCSD(T)": 316.0}, {"member": "Ge(NEtMe)4 (X = NEtMe, ethylmethylamido)", "ωB97M-V": 313.3, "PBE0-D3(BJ)": 289.8, "r²SCAN-D4": 262.3, "ωB97M(2)": 317.9}, {"member": "Ge(NEt2)4 (X = NEt2, diethylamido)", "ωB97M-V": 309.5, "PBE0-D3(BJ)": 284.5, "r²SCAN-D4": 259.6, "ωB97M(2)": 313.9}, {"member": "Ge(NiPr2)4 (X = NiPr2, diisopropylamido)", "ωB97M-V": 233.4, "PBE0-D3(BJ)": 208.3, "r²SCAN-D4": 179.8, "ωB97M(2)": 233.5}, {"member": "Ge(OH)4 (X = OH, hydroxo)", "ωB97M-V": 434.2, "PBE0-D3(BJ)": 422.8, "r²SCAN-D4": 417.8, "ωB97M(2)": 445.3, "CCSD(T)": 450.0}, {"member": "Ge(OMe)4 (X = OMe, methoxo)", "ωB97M-V": 370.4, "PBE0-D3(BJ)": 352.0, "r²SCAN-D4": 341.7, "ωB97M(2)": 384.3, "CCSD(T)": 394.4}, {"member": "Ge(OEt)4 (X = OEt, ethoxo)", "ωB97M-V": 379.2, "PBE0-D3(BJ)": 359.3, "r²SCAN-D4": 349.9, "ωB97M(2)": 390.8, "CCSD(T)": 401.5}, {"member": "Ge(OiPr)4 (X = OiPr, isopropoxo)", "ωB97M-V": 391.3, "PBE0-D3(BJ)": 371.8, "r²SCAN-D4": 362.0, "ωB97M(2)": 402.1}, {"member": "Ge(OtBu)4 (X = OtBu, tert-butoxo)", "ωB97M-V": 394.6, "PBE0-D3(BJ)": 370.8, "r²SCAN-D4": 360.5, "ωB97M(2)": 401.7}, {"member": "Ge(OSiMe3)4 (X = OSiMe3, trimethylsiloxo)", "ωB97M-V": 466.6, "PBE0-D3(BJ)": 452.7, "r²SCAN-D4": 440.6, "ωB97M(2)": 475.9}, {"member": "Ge(SH)4 (X = SH, sulfanyl)", "ωB97M-V": 299.0, "PBE0-D3(BJ)": 295.5, "r²SCAN-D4": 285.1, "ωB97M(2)": 307.7, "CCSD(T)": 302.2}, {"member": "Ge(SMe)4 (X = SMe, methanethiolato)", "ωB97M-V": 300.6, "PBE0-D3(BJ)": 294.3, "r²SCAN-D4": 282.4, "ωB97M(2)": 310.3, "CCSD(T)": 306.1}], "agreement": {"margin": 4.0, "all methods": {"on_each_member's_sign": {"agree": 32, "disagree": 0}, "on_each_pair's_order": {"agree": 426, "disagree": 32, "too_close_to_tell": 38}}, "PBE0-D3(BJ) against ωB97M-V": {"on_each_member's_sign": {"agree": 32, "disagree": 0}, "on_each_pair's_order": {"agree": 446, "disagree": 15, "too_close_to_tell": 35}, "mean_difference": -13.8, "mean_absolute_difference_as_percent_of_the_mean_size": 4.3, "mean_absolute_difference_in_changes_between_members_as_percent_of_their_mean_size": 13.7}, "r²SCAN-D4 against ωB97M-V": {"on_each_member's_sign": {"agree": 32, "disagree": 0}, "on_each_pair's_order": {"agree": 431, "disagree": 29, "too_close_to_tell": 36}, "mean_difference": -28.4, "mean_absolute_difference_as_percent_of_the_mean_size": 8.4, "mean_absolute_difference_in_changes_between_members_as_percent_of_their_mean_size": 24.5}, "ωB97M(2) against ωB97M-V": {"on_each_member's_sign": {"agree": 32, "disagree": 0}, "on_each_pair's_order": {"agree": 468, "disagree": 1, "too_close_to_tell": 27}, "mean_difference": 8.27, "mean_absolute_difference_as_percent_of_the_mean_size": 2.4, "mean_absolute_difference_in_changes_between_members_as_percent_of_their_mean_size": 6.7}, "CCSD(T) against ωB97M-V": {"on_each_member's_sign": {"agree": 21, "disagree": 0}, "on_each_pair's_order": {"agree": 195, "disagree": 1, "too_close_to_tell": 14}, "mean_difference": 9.59, "mean_absolute_difference_as_percent_of_the_mean_size": 2.8, "mean_absolute_difference_in_changes_between_members_as_percent_of_their_mean_size": 11.9}}}, {"quantity": "the length of the bond that breaks, in Å", "methods_and_checks": ["Relaxed in PBE0-D3(BJ), in the DFT code. On 33 measured gas-phase bond lengths, PBE0-D3(BJ) is off by a mean of 0.009 Å (0.5%), and passes the marks that were set beforehand."], "members": [{"member": "GeH4 (X = H)", "PBE0-D3(BJ)": 1.525}, {"member": "GeMe4 (X = Me)", "PBE0-D3(BJ)": 1.952}, {"member": "GeEt4 (X = Et)", "PBE0-D3(BJ)": 1.963}, {"member": "Ge(nPr)4 (X = nPr, propyl)", "PBE0-D3(BJ)": 1.961}, {"member": "Ge(iPr)4 (X = iPr, isopropyl)", "PBE0-D3(BJ)": 1.983}, {"member": "Ge(iBu)4 (X = iBu, isobutyl)", "PBE0-D3(BJ)": 1.971}, {"member": "Ge(tBu)4 (X = tBu, tert-butyl)", "PBE0-D3(BJ)": 2.036}, {"member": "Ge(CF3)4 (X = CF3, trifluoromethyl)", "PBE0-D3(BJ)": 2.005}, {"member": "Ge(vinyl)4 (X = vinyl, vinyl)", "PBE0-D3(BJ)": 1.94}, {"member": "GePh4 (X = Ph)", "PBE0-D3(BJ)": 1.944}, {"member": "Ge(SiH3)4 (X = SiH3, silyl)", "PBE0-D3(BJ)": 2.371}, {"member": "Ge(SiMe3)4 (X = SiMe3, trimethylsilyl)", "PBE0-D3(BJ)": 2.376}, {"member": "GeF4 (X = F)", "PBE0-D3(BJ)": 1.686}, {"member": "GeCl4 (X = Cl)", "PBE0-D3(BJ)": 2.113}, {"member": "GeBr4 (X = Br)", "PBE0-D3(BJ)": 2.276}, {"member": "GeI4 (X = I)", "PBE0-D3(BJ)": 2.504}, {"member": "Ge(NCO)4 (X = NCO, isocyanato)", "PBE0-D3(BJ)": 1.796}, {"member": "Ge(NH2)4 (X = NH2, amido)", "PBE0-D3(BJ)": 1.826}, {"member": "Ge(NHMe)4 (X = NHMe, methylamido)", "PBE0-D3(BJ)": 1.825}, {"member": "Ge(NHtBu)4 (X = NHtBu, tert-butylamido)", "PBE0-D3(BJ)": 1.836}, {"member": "Ge(NMe2)4 (X = NMe2, dimethylamido)", "PBE0-D3(BJ)": 1.831}, {"member": "Ge(NEtMe)4 (X = NEtMe, ethylmethylamido)", "PBE0-D3(BJ)": 1.824}, {"member": "Ge(NEt2)4 (X = NEt2, diethylamido)", "PBE0-D3(BJ)": 1.83}, {"member": "Ge(NiPr2)4 (X = NiPr2, diisopropylamido)", "PBE0-D3(BJ)": 1.858}, {"member": "Ge(OH)4 (X = OH, hydroxo)", "PBE0-D3(BJ)": 1.75}, {"member": "Ge(OMe)4 (X = OMe, methoxo)", "PBE0-D3(BJ)": 1.749}, {"member": "Ge(OEt)4 (X = OEt, ethoxo)", "PBE0-D3(BJ)": 1.752}, {"member": "Ge(OiPr)4 (X = OiPr, isopropoxo)", "PBE0-D3(BJ)": 1.751}, {"member": "Ge(OtBu)4 (X = OtBu, tert-butoxo)", "PBE0-D3(BJ)": 1.751}, {"member": "Ge(OSiMe3)4 (X = OSiMe3, trimethylsiloxo)", "PBE0-D3(BJ)": 1.736}, {"member": "Ge(SH)4 (X = SH, sulfanyl)", "PBE0-D3(BJ)": 2.213}, {"member": "Ge(SMe)4 (X = SMe, methanethiolato)", "PBE0-D3(BJ)": 2.21}]}]}